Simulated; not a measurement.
{"formula": "NdP3O9", "space_group": "C222_1", "property": "elastic stiffness", "method": {"name": "r²SCAN, from the stresses under strains of about 1% with the atoms relaxed, at 0 K", "program": "our DFT code", "known_error": "In our tests of r²SCAN on semiconductors and insulators without moments, the bulk modulus was typically 6% from the measured one (167 crystals), and the shear modulus 4%, mostly too high (57)."}, "notes": ["The constants are the independent ones, in Voigt's notation, with x along a and y in the plane of a and b.", "The first three moduli are a polycrystal's, as Hill's means of Reuss's and Voigt's bounds, and they give the sound speeds and the Debye temperature. The hydrostatic bulk modulus is a single crystal's, in the limit of zero pressure. The minimum conductivity is Cahill's estimate of what vibrations alone would carry in the same solid fully disordered, at high temperature, and isn't the crystal's.", "An elastically stable crystal can still have unstable vibrations.", "With 4f held in the core, any softening from those electrons' order or their response to a strain is left out. In our tests on 19 such crystals of trivalent lanthanides, eight of them elements, the bulk modulus was typically 4% from the measured one.", "The remaining notes are on the crystal's structure and ground state.", "Nd is calculated as trivalent, with its 4f electrons held in the core, so their moment and levels are left out. Its PAW file is pslibrary's, regenerated with an added f projector that was set by agreement with VASP.", "The gap in r²SCAN is usually too narrow, but the 4f levels that are left out, above all Pr's and Tb's, can really lie inside a wide gap, and make the real one narrower still."], "caution": "Some of these results are doubtful; see the notes after them.", "values": {"bulk_modulus_GPa": 75.6, "shear_modulus_GPa": 32.8, "young_modulus_GPa": 86.0, "poisson_ratio": 0.31, "elastically_stable": true, "elastic_constants_GPa": {"C11": 177, "C12": 70.2, "C13": 30.2, "C22": 161, "C23": 13.2, "C33": 135, "C44": 14.7, "C55": 21.8, "C66": 32.7}, "density_g_per_cm3": 3.61, "hydrostatic_bulk_modulus_GPa": 73.4, "bulk_modulus_bounds_GPa": [73.4, 77.8], "shear_modulus_bounds_GPa": [27.8, 37.8], "universal_anisotropy_index": 1.9, "bulk_over_shear_modulus": 2.31, "young_moduli_along_x_y_z_GPa": [142, 133, 130], "linear_compressibilities_along_x_y_z_per_TPa": [2.79, 4.46, 6.36], "longitudinal_sound_speed_km_per_s": 5.75, "transverse_sound_speed_km_per_s": 3.02, "mean_sound_speed_km_per_s": 3.37, "debye_temperature_K": 422, "minimum_lattice_thermal_conductivity_W_per_m_K": 1.2}, "structure": {"cell": {"a": 8.556, "b": 11.214, "c": 7.319}, "sites": [["Nd", "4a", 0.1235, 0, 0], ["P", "4a", 0.7485, 0, 0], ["P", "8c", 0.01, 0.3254, 0.4535], ["O", "4b", 0, 0.3763, 0.25], ["O", "8c", 0.0202, 0.1957, 0.0404], ["O", "8c", 0.1384, 0.3911, 0.9564], ["O", "8c", 0.1531, 0.02, 0.6677], ["O", "8c", 0.1546, 0.3732, 0.5374]], "relaxed_in": "r²SCAN", "starting_structure": "a measured one from the Crystallography Open Database"}, "ground_state": {"method": "r²SCAN", "program": "our DFT code", "energy_above_hull_meV_per_atom": 0, "magnetic_order_without_4f_moments": "none"}, "notes_on_the_results": {"notes": ["The crystal is so anisotropic that its polycrystal's shear modulus, and what follows from that, is only a rough guide.", "The remaining notes are on the crystal's structure and ground state.", "Learned potentials relaxed some other structures of this formula and put them higher, and DFT didn't calculate them, so one may still be lower."]}, "run_times": {"this_property": ["Our DFT code, r²SCAN relaxation in a fixed cell for the elastic constants, 7 runs (26 atoms, 60 k-points): from 23 s (3 steps) to 63 s (8 steps) on 16 vCPUs (AMD EPYC), summing to 5.5 min."]}}